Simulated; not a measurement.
{"formula": "YMoO4", "space_group": "C2/c", "property": "surface energy and band edges", "of": {"face": "(0 1 0)", "termination": "2 O, with Y at 0.82 Å beneath it as cut"}, "method": {"name": "r²SCAN+U (U = 2.7 eV on Mo) on a slab, with HSE06 for the band edges that are marked so", "program": "dft", "known_error": "Magnets with a gap are untested, and on ten faces of other crystals ionisation energies were on average 0.8 eV too low in r²SCAN and 0.4 eV off in HSE06, and up to 1.7 and 1.1 too low. No slab in those tests had a U."}, "notes": ["Those differ slightly, which adds to the error of any difference between the runs, and can by itself fail a check.", "The slab was started in the crystal's magnetic order, and no other was tried at the face.", "The band edges are the crystal's own, and leave out the face's states in the gap.", "The moments are sizes, for each element's outermost atoms, however deep those lie. Each is within a sphere whose radius is about 0.4 of its atom's shortest bond, so a change in that bond at the face changes the value by that alone.", "The cut breaks 15.0 Y–O (2.35 Å) bonds per nm², for the two new faces together.", "The slab is bare and stoichiometric. A learned potential (PET-OMat) chose its cut and starting positions, from which r²SCAN+U relaxed it, with its middle held. A reconstruction may have been missed.", "The remaining notes are on the crystal's structure and ground state.", "The gap in r²SCAN+U may be too narrow, but a U on Mo or W can also open a gap in a crystal that is really a metal.", "r²SCAN+U can choose the wrong magnetic order, or give one to a crystal that really has none.", "A U can give moments to a compound with one d electron that really has none, as it does the metal SrVO₃, and VO₂, whose ions really pair."], "caution": "Some of these results are doubtful; see the notes after them.", "structure": {"cell": {"a": 6.959, "b": 10.999, "c": 5.061, "beta": 130.99}, "sites": [["Y", "4e", 0, 0.1318, 0.25], ["Mo", "4e", 0, 0.6005, 0.25], ["O", "8f", 0.1473, 0.2936, 0.6431], ["O", "8f", 0.2421, 0.4663, 0.2065]], "relaxed_in": "r²SCAN+U (U = 2.7 eV on Mo)", "starting_structure": "a calculated one from the Alexandria database", "slab": {"atoms": 72, "thickness_A": 16.5, "surface_cell": {"a": 5.28, "b": 10.12, "gamma": 84.6}}}, "values": {"surface_energy_J_per_m2": 0.87, "ionisation_energy_eV": 5.81, "electron_affinity_eV": 4.73, "ionisation_energy_hse06_eV": 5.9, "electron_affinity_hse06_eV": 4.48, "gap_at_face_eV": 0.67, "filled_surface_states_above_valence_top_eV": 0.41, "tensile_surface_stress_averaged_over_directions_N_per_m": 0.7, "outer_atoms_move_out_from_slab_middle_A": {"O": -0.01}, "moment_within_spheres_of_topmost_atoms_μB": {"Mo": 0.45}, "their_moment_within_spheres_in_the_crystal_μB": {"Mo": 0.49}}, "ground_state": {"method": "r²SCAN+U", "program": "dft", "energy_above_hull_meV_per_atom": 0, "magnetic_order": "antiferromagnetic"}, "notes_on_the_results": {"notes": ["In HSE06 the crystal and the slab may have their open shells in different states, so its band edges are less sure.", "In the slab's middle, the orbitals that have a U started from the crystal's own filling. Near its faces they went on from a thinner slab's, which had started from that too. The free atoms were slightly shaken. Some or all of the outer Mo ions ended in another filling than the crystal's. The outer ions' other fillings weren't searched, and one may lie lower.", "The remaining notes are on the crystal's structure and ground state.", "A U works against bonds between atoms of Mo or W, and favours moments in their place: in our tests with r²SCAN, it removed the pairs of MoO₂'s measured structure, and took the real La₂Mo₂O₇ from 9 to 67 meV per atom above the hull. Here such atoms have moments and lie near enough to bond, so those moments, the structure and any gap may be false, and the crystal may seem more stable than it is."]}, "run_times": {"this_property": ["The learned potential PET-OMat, first guess at the structure, which DFT may not use (24 atoms): 12 s on 4 vCPUs (AMD EPYC).", "The learned potential PET-OMat, screening and relaxations of candidate slabs, 4 runs: from 1.7 min (at most 96 atoms, 1 face) to 8.0 min (at most 96 atoms, 11 faces) on 16 vCPUs (AMD EPYC), summing to 20 min.", "r²SCAN+U relaxation in a fixed cell, 8 runs (spin-polarised): from 23 s (24 atoms, 40 k-points, 6 steps) to 4.5 min (72 atoms, 12 k-points, cell with vacuum, 7 steps) on 16 vCPUs (AMD EPYC), summing to 12 min.", "r²SCAN+U single point, 11 runs (spin-polarised): from 11 s (24 atoms, 48 k-points) to 1.7 min (72 atoms, 18 k-points, cell with vacuum) on 16 vCPUs (AMD EPYC), summing to 6.8 min.", "r²SCAN+U single point with band energies, 3 runs (spin-polarised): from 8 s (24 atoms, 24 k-points, bands at 1 k-point) to 3.0 min (72 atoms, 18 k-points, bands at 22 k-points, cell with vacuum) on 16 vCPUs (AMD EPYC), summing to 6.0 min.", "HSE06 single point with band energies (24 atoms, 24 k-points, bands at 2 k-points, spin-polarised): 53 s on 16 vCPUs (AMD EPYC).", "PBEsol+U single point, 2 runs (24 atoms, 12 k-points, spin-polarised): 8 to 11 s each on 4 vCPUs (AMD EPYC).", "PBEsol+U search for the lowest filling of the orbitals (24 atoms, 12 k-points, spin-polarised, light settings): 50 s on 4 vCPUs (AMD EPYC).", "HSE06 single point with band energies (24 atoms, 24 k-points, bands at 2 k-points, spin-polarised): 3.2 min on 16 vCPUs (AMD EPYC).", "HSE06 single point, 2 runs (48 atoms, spin-polarised, cell with vacuum): 23 min (6 k-points) and 75 min (8 k-points) on 16 vCPUs (AMD EPYC).", "Together these used 39 vCPU-hours.", "These runs were for 3 cuts of its faces together."]}}